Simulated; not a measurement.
{"formula": "ZrRhP", "space_group": "Pnma", "property": "barrier to an atom's migration", "of": {"atom": "Zr", "mechanism": "vacancy", "path": "the easiest"}, "method": {"name": "r²SCAN in a supercell, on paths from nudged elastic bands in the learned potential PET-MAD", "program": "The DFT code, with UPET 0.3.1 and ASE 3.30 for the paths", "known_error": ""}, "notes": ["The barrier is the least energy, above the lowest form of one isolated vacancy, at which the hops that were found join into an endless path. The energy to make the vacancy, its binding to other defects, and zero-point motion are left out.", "The supercell has 48 atoms and repeats every 9.9 Å, with the crystal's lattice held. The vacancy is neutral, since the crystal comes out as a metal. If the real one has a gap, its vacancy may be charged, and have another barrier.", "The potential's own figures and the size corrections come from structures that the learned potential PET-MAD relaxed and DFT didn't. The potential was trained on r²SCAN.", "Only hops between Zr's own sites were tried, though in an alloy a path through another element's may be lower.", "Each energy has its own size correction, for the strain between the defect and its periodic copies, which the potential finds in a cell of 288 atoms.", "The search follows a limited number of forms and hops, and can miss a lower path.", "Fixed settings of the search for hops, unless a run says otherwise: BFGS relaxes the defect's forms to 0.015 eV/Å or for 150 steps, whichever comes first. Each hop is first relaxed halfway along, in up to 5 of the roomiest ways past the atoms in between. Only hops that may bear on a barrier, and a few more, get a band, by one of those ways. Another way gets one only if its middle lies below that band's top, so a lower way can be missed. A band starts with 5 to 9 images between its ends, and has springs of 1 eV/Å² and the improved tangent. FIRE moves it to 0.3 eV/Å or for 25 steps, and then, with its top image climbing and looser limits for the others, to 0.04 eV/Å or for 80 steps. A band that passes a resting place is split there. A top image that hasn't settled is then moved on its own, by BFGS. A hop is given up if its ends relax to other places, if over 0.12 eV/Å is left on its top image, or if an atom jumps over 2.2 Å between images. In a larger cell BFGS relaxes each form and saddle to 0.01 eV/Å or for 110 steps, with a saddle kept from moving along its unstable mode, or along its band if none is found. It counts as lost there if its fastest atom's distance to one of its 4 nearest neighbours changes by over 0.3 Å. Any band still running 120 minutes into the search is stopped, and so is any relaxation at 180 minutes.", "Fixed settings of the denser bands in PET-MAD: up to 12 hops that still have no saddle, and may decide the easiest path or the barrier that was asked for, get such bands from two starts, and keep the lower. Those have 7 to 35 images between their ends, whatever number the run has set, and springs of 5 eV/Å². FIRE moves them whole for up to 250 steps, and only then do their top images climb, by BFGS. They are given up 220 minutes into the search, and in this potential the search's other two limits on time are 180 minutes longer than usual.", "Fixed settings of DFT's correction of a hop: it takes up to 10 quasi-Newton steps, which start from the potential's force constants and move no atom over 0.2 Å. They end once the next is predicted to change the energy by under 0.02 eV, or 0.06 after the last that is allowed, and that change is added. A saddle whose first forces reach 0.15 eV/Å (rms) is also tested by a step off it, if any step is left."], "caution": "Some of these results are doubtful; see the notes after them.", "structure": {"cell": {"a": 6.517, "b": 3.799, "c": 7.407}, "sites": [["Zr", "4c", 0.0267, 0.25, 0.1807], ["Rh", "4c", 0.1436, 0.25, 0.5626], ["P", "4c", 0.2605, 0.25, 0.878]], "relaxed_in": "r²SCAN", "starting_structure": "a calculated one from the Materials Project"}, "values": {"barrier_eV": 3.16, "path_crosses_the_crystal": "along b", "hops_calculated_in_DFT": [{"between": "two Zr sites", "length_Å": 3.3, "saddle_above_the_lowest_form_eV": 3.16}], "neighbours_of_the_moving_atom": {"at_the_limiting_saddle": "2 P at 2.46 Å and 2 Rh at 2.63 Å", "nearest_other_atom_there": "Zr at 3.24 Å", "nearest_P_there_had_they_not_moved": "2.14 Å", "nearest_P_when_it_is_on_its_lattice_site": "5 at 2.70 to 2.77 Å"}, "size_correction_in_the_barrier_eV": 0.0, "by_the_learned_potential_alone": {"barrier_eV": 3.05, "energies_along_the_limiting_hop_without_size_correction_eV": [0.0, 0.75, 2.27, 3.04, 2.31, 0.8, 0.0], "limiting_hop_bows_by_Å": 0.0}}, "ground_state": {"method": "r²SCAN", "program": "dft", "energy_above_hull_meV_per_atom": 0, "magnetic_order": "none"}, "notes_on_the_results": {"notes": ["On the potential's vacancy and saddle, r²SCAN found forces of 0.16 eV/Å (rms). Relaxing them in r²SCAN moved atoms by up to 0.04 Å. That took 1 step for the vacancy and 1 step for the saddle.", "Of 3 candidate hops, the potential has a finished band for 2. The search dropped 1 of the 3 beforehand, for lying over about 5 eV halfway or for sliding to another resting place. With no correction for the cell's size, it has the limiting hop's top at 3.04 eV. The lowest hop that this calculation left to the potential is one of 3.42 Å in the ac plane, with its top at 3.62 eV.", "Joining hops into one network in all three directions takes 3.57 eV, by a calculation that rests partly on structures which only the potential relaxed.", "The potential's own barrier is rough, as any over 3 eV is, since a potential learns few cells that are so squeezed.", "In the supercell the potential has 3.04 eV for the saddle that limits its own easiest path, and on the same structures, with no atom moved, a second potential, PET-OMat, has 3.06 eV.", "The remaining notes are on the crystal's structure and ground state.", "The ground state's bands, in r²SCAN, touch or overlap only slightly, and that functional can close a real gap."]}, "run_times": {"this_property": ["The learned potential PET-MAD, relaxations and nudged elastic bands for a vacancy's hops, then single points of the smaller cell in PET-OMat (47 atoms, at least 2 paths, minima and saddles relaxed again with 287 atoms): 86 s on 16 vCPUs (AMD EPYC).", "The learned potential PET-MAD, finite-difference Hessian to precondition DFT's steps, 2 runs (47 atoms): 59 s each on 4 vCPUs (AMD EPYC).", "r²SCAN single point, 5 runs (47 atoms, 72 k-points): 42 to 83 s each on 16 vCPUs (AMD EPYC), summing to 4.5 min.", "Together these used 1.7 vCPU-hours."]}}